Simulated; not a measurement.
{"material": "I4/mmm MoSi₂(001) on Pm-3m ThRh₃(100)", "family": "joints between two conductors", "design": {"substrate": "ThRh3", "film": "MoSi2", "fit": 1}, "method": "One abrupt interface between two stoichiometric slabs in vacuum, at 0 K, with the film strained to the substrate. Each crystal was relaxed beforehand in r²SCAN+rVV10 in VASP. The learned potential PET-MAD ranked its faces and endings, and with D3 chose the arrangement, and but for a ferromagnet set the film's thinning and inner displacements and each slab's far face, which DFT holds as they are. r²SCAN+rVV10 in our DFT code (PAW, 480 eV, dipole correction) relaxed up to 6 Å on each side of the interface, and the same atoms of each slab alone, for up to three pairs of endings. The values are those of the pair with the highest work of separation less what its two cuts cost in the potential.", "check_against_measurements": {"summary": "The works were compared with published values for 30 pairs. The 6 pairs of solid elements, whose values rest on estimated surface energies, were 0.27 J/m² off (root mean square), but the 24 of a metal on a carbide, nitride or boride, mostly measured as liquid drops and then raised by 28% (the median by which the solid metals' calculated surface energies exceed their liquids' measured surface tensions), were 1.3 J/m² too high on average, and their differences hardly beat predicting none (1.15 against 1.26 J/m²). The work functions of 41 faces, nearly all of elements, were 0.31 eV off, and 0.11 eV too low on average. Works between other compounds, and the distance, are unchecked. About a fifth of the library was added after this comparison: most of its magnets, ordered alloys and semimetals, every crystal of over 24 atoms, and those with Pr, Nd or a noble gas.", "properties": {"work of separation": {"bar": "missed, with an error in a change of 1.18 J/m², against a bar of 0.45 and 1.44 for predicting no change", "least_change_taken_as_resolved": "1.45 J/m²"}, "contact potential": {"bar": "missed, with an error in a change of 0.41 eV, against a bar of 0.30 and 0.82 for predicting no change", "least_change_taken_as_resolved": "0.45 eV"}}}, "warnings": ["Nothing tests whether the two crystals would react, or whether this interface could be grown. Other faces, endings or oxygen contents can give very different values."], "caution": "Some of these results are doubtful; see the notes after them.", "substrate": {"formula": "ThRh3", "space_group": "Pm-3m", "lattice_lengths_A": [4.095, 4.095, 4.095], "face": "(100)", "cells_in_the_ending": 1, "outer_planes_before_relaxing": "Rh₂, ThRh at 2.0 Å", "bare_work_function_eV": 4.84}, "film": {"formula": "MoSi2", "space_group": "I4/mmm", "lattice_lengths_A": [3.198, 3.198, 7.817], "face": "(001)", "cells_in_the_ending": 1, "outer_planes_before_relaxing": "Si, Mo at 1.3 Å, Si at 2.6 Å", "bare_work_function_eV": 4.61}, "fit": "8 cells of MoSi₂(001) on 5 of ThRh₃(100), with [1-10] along [012], in 83.8 Å² and 132 atoms; the film is strained by +1.2% and +1.2% in the plane and −0.1% along its normal", "values": {"work_of_separation_J_per_m2": 5.46, "shortest_distance_across_A": 2.23, "contact_potential_eV": -0.23}, "standard_errors": {}, "definitions": {"work_of_separation_J_per_m2": "The energy to part the interface into two relaxed slabs, with the film still strained.", "shortest_distance_across_A": "The shortest distance between an atom of the substrate and one of the film.", "contact_potential_eV": "The film's work function less the substrate's, on the bare faces that join."}, "search": ["the learned potential PET-MAD, with D3's dispersion, relaxed 32 placings of 2 pairs of endings, and has a work of separation of 5.91 J/m² for this one", "ThRh₃ ends, before relaxing and in one cell of its face, in Rh₂, ThRh at 2.0 Å", "MoSi₂ ends, before relaxing and in one cell of its face, in Si, Mo at 1.3 Å, Si at 2.6 Å"], "other_endings": [], "bonding": "shortest distance across 2.23 Å (Si–Rh, the film's atom first); contacts within 1.17 times their covalent radii and 0.7 Å of both atoms' shortest: Si–Rh 34.6 per nm² at 2.23–2.64 Å, Mo–Rh 2.4 per nm² at 2.94–2.98 Å", "structure": {"cell_A": [[4.095, 8.19, 0.0], [-8.19, 4.095, 0.0], [0.0, 0.0, 35.84]], "symbols": "Th Rh Rh Rh Th Rh Rh Rh Th Rh Rh Rh Th Rh Rh Rh Th Rh Rh Rh Th Rh Rh Rh Th Rh Rh Rh Th Rh Rh Rh Th Rh Rh Rh Th Rh Rh Rh Th Rh Rh Rh Th Rh Rh Rh Th Rh Rh Rh Th Rh Rh Rh Th Rh Rh Rh Si Mo Si Si Mo Si Si Mo Si Si Mo Si Si Mo Si Si Mo Si Si Mo Si Si Mo Si Si Mo Si Si Mo Si Si Mo Si Si Mo Si Si Mo Si Si Mo Si Si Mo Si Si Mo Si Si Mo Si Si Mo Si Si Mo Si Si Mo Si Si Mo Si Si Mo Si Si Mo Si Si Mo Si", "substrate_atoms": 60, "positions_from_the_learned_potential_A": [[-4.09, 4.09, 6.91], [-2.04, 6.14, 7.09], [-4.09, 6.14, 8.95], [-2.05, 4.09, 8.95], [-4.1, 4.1, 11.0], [-2.05, 6.14, 11.02], [-4.1, 6.14, 13.05], [-2.05, 4.1, 13.05], [-4.1, 4.11, 15.02], [-2.06, 6.16, 15.18], [-4.07, 5.94, 17.34], [-1.89, 4.21, 17.24], [-4.09, 8.19, 6.91], [-2.04, 10.23, 7.09], [-4.09, 10.24, 8.95], [-2.05, 8.19, 8.95], [-4.1, 8.19, 11.0], [-2.05, 10.24, 11.02], [-4.1, 10.25, 13.06], [-2.05, 8.2, 13.06], [-4.07, 8.19, 15.02], [-2.04, 10.24, 15.17], [-4.02, 10.24, 17.3], [-2.26, 8.11, 17.38], [-8.19, 4.09, 6.91], [-6.14, 6.14, 7.09], [0.0, 2.05, 8.95], [-6.14, 4.09, 8.95], [4.09, 8.19, 11.0], [-6.14, 6.14, 11.02], [0.01, 2.04, 13.06], [-6.15, 4.08, 13.06], [-8.19, 4.1, 15.11], [-6.15, 6.15, 15.13], [-0.25, 2.05, 17.38], [-6.19, 4.2, 17.3], [0.0, 4.09, 6.91], [2.05, 6.14, 7.09], [0.0, 6.14, 8.95], [-6.14, 8.19, 8.95], [-0.0, 4.1, 11.0], [2.05, 6.14, 11.02], [0.0, 6.16, 13.05], [-6.14, 8.19, 13.05], [-0.01, 4.1, 15.0], [2.05, 6.14, 15.12], [-0.08, 6.31, 17.34], [-6.11, 8.18, 17.14], [0.0, 8.19, 6.91], [-2.04, 2.04, 7.09], [-4.09, 2.05, 8.95], [2.05, 8.19, 8.95], [-0.0, 8.19, 11.0], [-2.05, 2.05, 11.02], [-4.1, 2.05, 13.05], [2.06, 8.2, 13.06], [0.0, 8.19, 15.03], [-2.05, 2.06, 15.1], [-3.97, 2.14, 17.2], [2.03, 8.05, 17.27], [-3.13, 4.18, 28.93], [-5.18, 5.21, 27.71], [-3.13, 4.19, 26.45], [-1.09, 3.16, 25.16], [-3.13, 4.19, 23.89], [-5.19, 5.21, 22.61], [-3.11, 4.21, 21.28], [-5.15, 5.21, 20.1], [-3.53, 4.04, 18.72], [-1.08, 8.28, 28.93], [-3.13, 9.3, 27.71], [-1.08, 8.28, 26.45], [0.96, 7.26, 25.16], [-1.09, 8.28, 23.89], [-3.13, 9.31, 22.6], [-1.12, 8.24, 21.23], [-3.13, 9.29, 20.1], [-0.33, 8.37, 18.47], [-2.11, 1.11, 28.93], [-4.16, 2.14, 27.71], [-2.11, 1.11, 26.45], [-0.06, 0.09, 25.16], [-2.11, 1.11, 23.89], [-4.17, 2.13, 22.61], [-2.08, 1.09, 21.27], [-4.16, 2.12, 20.14], [-2.16, 1.52, 18.73], [0.96, 2.14, 28.93], [-1.08, 3.16, 27.71], [0.96, 2.14, 26.45], [-5.18, 5.21, 25.16], [0.96, 2.14, 23.89], [-1.08, 3.17, 22.61], [0.92, 2.11, 21.22], [-1.12, 3.18, 20.11], [-6.44, 6.24, 18.4], [-0.06, 5.21, 28.93], [-2.11, 6.23, 27.71], [-0.06, 5.21, 26.45], [1.98, 4.19, 25.16], [-0.06, 5.21, 23.89], [-2.11, 6.24, 22.55], [-0.09, 5.25, 21.22], [-2.13, 6.22, 19.92], [0.12, 4.33, 18.42], [3.01, 6.23, 28.93], [0.96, 7.26, 27.71], [3.01, 6.23, 26.45], [-3.14, 9.3, 25.16], [3.01, 6.23, 23.89], [0.96, 7.25, 22.61], [3.05, 6.25, 21.21], [0.99, 7.27, 20.11], [2.25, 6.04, 18.44], [-6.2, 3.16, 28.93], [-0.06, 0.09, 27.71], [-6.2, 3.16, 26.45], [-4.16, 2.14, 25.16], [-6.21, 3.16, 23.89], [-0.06, 0.09, 22.55], [-6.24, 3.2, 21.21], [-0.06, 0.11, 19.95], [-1.93, 10.41, 18.32], [-4.15, 7.26, 28.93], [1.99, 4.19, 27.71], [-4.16, 7.26, 26.45], [-2.11, 6.23, 25.16], [-4.16, 7.26, 23.89], [1.98, 4.19, 22.6], [-4.13, 7.22, 21.25], [1.98, 4.17, 20.12], [-4.24, 7.73, 18.66]], "relaxed_positions_A": [[-4.09, 4.09, 6.91], [-2.04, 6.14, 7.09], [-4.09, 6.14, 8.95], [-2.05, 4.09, 8.95], [-4.1, 4.1, 11.0], [-2.05, 6.14, 11.02], [-4.1, 6.14, 13.05], [-2.05, 4.09, 13.04], [-4.11, 4.11, 15.02], [-2.05, 6.14, 15.16], [-4.14, 5.89, 17.34], [-1.89, 4.22, 17.22], [-4.09, 8.19, 6.91], [-2.04, 10.23, 7.09], [-4.09, 10.24, 8.95], [-2.05, 8.19, 8.95], [-4.1, 8.19, 11.0], [-2.05, 10.24, 11.02], [-4.09, 10.25, 13.06], [-2.04, 8.19, 13.06], [-4.07, 8.17, 15.03], [-2.04, 10.23, 15.17], [-4.04, 10.2, 17.26], [-2.31, 8.0, 17.44], [-8.19, 4.09, 6.91], [-6.14, 6.14, 7.09], [0.0, 2.05, 8.95], [-6.14, 4.09, 8.95], [4.09, 8.19, 11.0], [-6.14, 6.14, 11.02], [0.0, 2.03, 13.05], [-6.16, 4.09, 13.05], [-8.18, 4.1, 15.11], [-6.14, 6.15, 15.11], [-0.28, 2.0, 17.39], [-6.21, 4.14, 17.28], [0.0, 4.09, 6.91], [2.05, 6.14, 7.09], [0.0, 6.14, 8.95], [-6.14, 8.19, 8.95], [-0.0, 4.1, 11.0], [2.05, 6.14, 11.02], [0.0, 6.15, 13.05], [-6.14, 8.19, 13.05], [0.0, 4.09, 15.02], [2.05, 6.14, 15.1], [-0.08, 6.28, 17.34], [-6.07, 8.16, 17.16], [0.0, 8.19, 6.91], [-2.04, 2.04, 7.09], [-4.09, 2.05, 8.95], [2.05, 8.19, 8.95], [-0.0, 8.19, 11.0], [-2.05, 2.05, 11.02], [-4.1, 2.04, 13.06], [2.05, 8.19, 13.07], [-0.02, 8.19, 15.06], [-2.06, 2.06, 15.09], [-3.88, 2.17, 17.22], [2.0, 8.03, 17.26], [-3.14, 4.22, 28.97], [-5.19, 5.24, 27.75], [-3.15, 4.22, 26.49], [-1.1, 3.2, 25.2], [-3.15, 4.22, 23.93], [-5.22, 5.24, 22.65], [-3.13, 4.22, 21.33], [-5.14, 5.26, 20.13], [-3.5, 4.07, 18.76], [-1.1, 8.31, 28.97], [-3.15, 9.34, 27.75], [-1.1, 8.31, 26.49], [0.95, 7.29, 25.2], [-1.1, 8.31, 23.93], [-3.14, 9.35, 22.64], [-1.14, 8.28, 21.26], [-3.15, 9.32, 20.08], [-0.33, 8.37, 18.44], [-2.12, 1.15, 28.97], [-4.17, 2.17, 27.75], [-2.12, 1.15, 26.49], [-0.08, 0.12, 25.2], [-2.12, 1.15, 23.93], [-4.19, 2.16, 22.66], [-2.11, 1.12, 21.32], [-4.17, 2.14, 20.15], [-2.14, 1.46, 18.8], [0.95, 2.17, 28.97], [-1.1, 3.2, 27.75], [0.95, 2.17, 26.49], [-5.2, 5.24, 25.2], [0.95, 2.17, 23.93], [-1.08, 3.2, 22.65], [0.89, 2.14, 21.26], [-1.17, 3.24, 20.12], [-6.46, 6.19, 18.37], [-0.07, 5.24, 28.97], [-2.12, 6.27, 27.75], [-0.07, 5.24, 26.49], [1.97, 4.22, 25.2], [-0.08, 5.24, 23.93], [-2.12, 6.27, 22.62], [-0.1, 5.3, 21.26], [-2.15, 6.22, 19.87], [0.13, 4.26, 18.38], [3.0, 6.27, 28.97], [0.95, 7.29, 27.75], [3.0, 6.27, 26.49], [-3.15, 9.34, 25.2], [2.99, 6.27, 23.93], [0.95, 7.29, 22.65], [3.05, 6.28, 21.25], [0.99, 7.31, 20.12], [2.23, 6.04, 18.44], [-6.22, 3.19, 28.97], [-0.07, 0.13, 27.75], [-6.22, 3.2, 26.49], [-4.17, 2.17, 25.2], [-6.22, 3.2, 23.93], [-0.07, 0.12, 22.6], [-6.24, 3.24, 21.24], [-0.08, 0.14, 19.95], [-1.91, 10.29, 18.2], [-4.17, 7.29, 28.97], [1.97, 4.22, 27.75], [-4.17, 7.29, 26.49], [-2.13, 6.27, 25.2], [-4.17, 7.29, 23.93], [1.96, 4.22, 22.65], [-4.16, 7.26, 21.31], [1.97, 4.19, 20.14], [-4.25, 7.61, 18.76]], "largest_force_eV_per_A": 0.041}, "notes_on_the_results": {"warnings": ["The interface has rearranged, moving an atom of Si in MoSi₂ by 1.2 Å. The work includes that, and another search could end elsewhere."]}, "run_times": ["structure search with the learned potential PET-MAD and D3 (132 atoms): 256 s on 16 vCPUs (AMD EPYC).", "r²SCAN+rVV10 relaxation of a slab in our DFT code, 3 runs (60 to 132 atoms): 93 to 402 s each on 16 vCPUs (Intel Xeon).", "r²SCAN+rVV10 single point of a slab in our DFT code, 3 runs (60 to 132 atoms): 40 to 518 s each on 16 vCPUs (AMD EPYC, Intel Xeon)."]}